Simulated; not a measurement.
{"material": "amorphous SiO₂/largely crystalline HfO₂ with an oxide layer of 75% Lu and 25% Nb", "family": "dipole layers between amorphous silica and largely crystalline hafnia", "design": {"dopant": "Lu", "codopant": "Nb", "share": 25}, "added_cations_1e14_per_cm2": {"Lu": 5.44, "Nb": 1.81}, "method": "Learned potentials made this structure. NEP89 quenched the two films, and PET-MAD relaxed them, and then, with every mass set to 25 u, melted the middle of the stack at 5000 K, held it at 3200 K for 4.5 ps, cooled it to 1400 K in 9 ps and then to 100 K, and relaxed it. r²SCAN at 500 eV (PAW, Γ point, dipole correction) then relaxed it for up to 12 steps, towards 0.12 eV/Å. Atoms tagged 0 stayed where the potentials put them, and those tagged 2 moved as one body. The undoped stacks' and crystalline oxides' values were calculated beforehand in the DFT code, with the same PAW files. A threshold shift is the vacuum step of a blank, which is the same stack with a layer of HfO₂, less this stack's.", "check_against_measurements": "This method missed its check: for six elements, differences between mean shifts were 0.32 V off, where 0.25 was allowed and predicting no change gives 0.44. That supports a large change's direction, and not its size. The other quantities are unchecked. No measured shift was compared for Lu. No measured shift was compared for Nb.", "limits": "There is no silicon channel, gate metal or fixed charge, and the layer was put at the interface by hand. The potentials have no explicit long-range electrostatics. PET-MAD's energies favour large dipoles more than r²SCAN's do, so it probably exaggerates differences between layers. The slab's free faces can set its gap. The melt's height is fixed by an assumed volume for each oxide, which the added thickness mostly repeats.", "note": "This is one small glass. Its step scatters from glass to glass by 0.6 to 1.2 V, depending on the layer, so only the mean of many is a prediction. A state's shares are as the DFT code divides it among the atoms, and another division would give other shares.", "zero_of_the_shifts": "The blank only adds HfO₂ to HfO₂, which should shift nothing, yet its vacuum step lies 0.26 ± 0.05 V from that of the stack with no layer, for an unknown cause. So the zero of these shifts is unsure by about that much, and those from the blank were mostly more negative than the measured ones. This layer's mean shift is negative from the blank and positive from the stack with no layer, so the calculation doesn't show which way it moves a threshold.", "threshold_shift_of_all_cells_V": {"mean": -0.088, "standard_error": 0.078, "cells": 126, "mean_from_the_stack_with_no_layer": 0.186}, "r2SCAN": {"vacuum_step_hafnia_less_silica_eV": -2.525, "slab_gap_eV": 3.51, "highest_filled_state_shares": {"O": 0.91, "Si": 0.04, "Hf": 0.0, "Nb": 0.0, "Lu": 0.05}, "lowest_empty_state_shares": {"O": 0.37, "Si": 0.0, "Hf": 0.41, "Nb": 0.21, "Lu": 0.01}, "threshold_shift_V": 1.111, "largest_force_left_eV_per_angstrom": 0.098, "dopants": {"Lu": {"effective_coordination_number": 4.86, "oxygen_bond_angstrom": 2.168, "share_of_its_oxygens_on_Si": 0.48, "share_of_its_oxygens_on_Hf": 0.4}, "Nb": {"effective_coordination_number": 4.4, "oxygen_bond_angstrom": 1.884, "share_of_its_oxygens_on_Si": 0.22, "share_of_its_oxygens_on_Hf": 0.33}}, "Si_O_Si_bridges": 41, "oxygens_on_one_Si": 14, "O_O_bonds": 0}, "structure_from_the_learned_potentials": {"cell_angstrom": [10.5, 10.5, 29.0], "elements": "O O O O O Si Si O Si Si Si O Si Si O O O Si O Si Si O O Si Si Si O O O O O Si O O O O O O O O Si O O O Si O O O O O O O O Si O O O Si Si O Si Si Si O Si O Si O O O O O Hf O O O Hf O Hf O O O O O O O Hf O O O Hf Hf O O O O Hf O O O O O O Hf Hf O Hf O Hf O O Hf O O Hf Hf O O Hf O Hf O Hf O Hf O Hf O O Hf O Hf O O Hf O O O O O O O Hf Hf O O O O Nb O O O Lu Lu O O O Lu Lu O O O Lu O Nb Lu", "tags": "1010110000001111001011010011000100110011101000010101110010110100101101102112222212121122122122212121111111122221112221122112111222121212212112111111111111111111111111", "positions_angstrom": [[9.317, 7.385, 9.937], [6.463, 9.793, 5.103], [8.489, 6.122, 12.154], [7.145, 3.904, 5.484], [6.418, 5.574, 16.108], [9.32, 0.808, 8.858], [5.062, 9.721, 5.941], [4.737, 3.018, 6.027], [2.286, 0.317, 6.021], [1.471, 7.931, 7.29], [6.609, 5.971, 8.376], [3.157, 4.156, 7.757], [3.678, 4.379, 11.354], [8.518, 6.103, 10.563], [1.166, 8.108, 8.887], [1.578, 3.608, 14.886], [5.326, 6.929, 8.002], [5.747, 4.28, 6.219], [4.949, 5.352, 11.574], [3.699, 2.698, 7.217], [10.465, 8.512, 9.908], [4.384, 2.895, 11.038], [3.79, 0.089, 5.385], [1.667, 3.226, 13.295], [8.681, 3.822, 6.052], [6.807, 9.943, 8.37], [9.901, 9.995, 9.611], [5.632, 8.074, 11.83], [4.597, 8.189, 5.831], [6.177, 4.528, 7.77], [0.676, 4.201, 8.396], [3.699, 1.813, 9.87], [8.748, 3.639, 7.672], [8.982, 10.395, 5.164], [2.729, 4.312, 12.667], [7.007, 6.039, 9.928], [1.889, 9.407, 6.732], [8.011, 6.479, 7.656], [9.766, 2.191, 9.58], [7.689, 0.766, 8.786], [2.139, 4.027, 9.0], [4.516, 2.015, 8.436], [4.129, 9.439, 20.223], [9.978, 0.842, 7.38], [9.97, 1.032, 5.764], [5.452, 10.163, 7.48], [8.366, 7.775, 5.341], [2.245, 2.532, 9.621], [2.732, 6.909, 7.037], [0.63, 8.513, 11.41], [0.962, 0.732, 5.157], [3.287, 7.121, 12.182], [3.485, 0.398, 10.505], [4.888, 6.782, 12.346], [9.45, 2.54, 5.405], [2.49, 1.681, 6.894], [5.67, 0.216, 11.953], [7.912, 9.303, 5.682], [6.459, 9.414, 11.369], [6.439, 9.224, 9.741], [9.066, 6.73, 6.396], [5.382, 5.242, 14.882], [4.341, 6.862, 6.692], [4.889, 5.607, 5.787], [9.335, 2.491, 13.219], [9.337, 5.275, 5.714], [9.72, 3.686, 8.955], [5.314, 6.507, 13.869], [0.046, 7.358, 6.726], [2.721, 4.984, 10.173], [9.263, 4.74, 10.066], [7.828, 9.237, 7.316], [9.621, 9.415, 22.357], [9.415, 8.304, 14.841], [3.836, 4.103, 18.089], [0.234, 0.665, 22.078], [6.952, 7.664, 23.448], [5.801, 2.415, 23.887], [4.362, 2.413, 22.368], [2.993, 9.406, 23.83], [9.418, 9.415, 20.199], [0.549, 5.915, 23.893], [9.072, 3.604, 18.016], [5.802, 5.918, 23.887], [6.48, 4.442, 18.644], [5.781, 9.504, 16.584], [6.953, 4.165, 23.453], [2.992, 5.91, 23.841], [3.858, 7.706, 18.14], [0.234, 4.163, 22.081], [9.618, 2.415, 22.36], [2.761, 7.51, 19.82], [2.956, 0.663, 21.882], [5.481, 4.163, 22.071], [2.992, 2.405, 23.846], [9.38, 0.723, 18.21], [9.62, 5.915, 22.356], [4.092, 2.442, 20.232], [0.549, 2.412, 23.897], [8.099, 2.48, 12.205], [6.881, 2.216, 19.765], [1.46, 0.813, 18.182], [4.105, 5.857, 20.207], [5.303, 2.656, 18.581], [5.742, 0.751, 15.707], [1.667, 9.273, 19.692], [0.219, 9.638, 18.36], [5.483, 7.661, 22.062], [4.364, 5.911, 22.367], [2.959, 7.651, 21.882], [8.24, 2.419, 23.825], [8.152, 7.759, 19.657], [6.28, 2.346, 16.822], [1.561, 5.967, 19.72], [1.701, 7.66, 23.467], [1.699, 4.16, 23.473], [8.209, 4.165, 21.868], [1.347, 3.859, 17.99], [2.217, 4.671, 16.379], [8.209, 0.669, 21.868], [6.95, 0.666, 23.451], [9.332, 7.936, 17.991], [2.862, 0.677, 19.721], [8.24, 9.416, 23.818], [2.602, 4.259, 19.781], [9.419, 2.435, 20.265], [8.148, 0.668, 19.814], [2.956, 4.153, 21.889], [0.55, 9.413, 23.894], [4.366, 9.411, 22.359], [5.832, 3.861, 14.209], [1.701, 0.661, 23.469], [8.866, 5.911, 20.104], [0.237, 7.666, 22.073], [8.105, 4.061, 19.713], [5.801, 9.415, 23.881], [8.241, 5.919, 23.82], [1.593, 2.437, 20.105], [8.211, 7.663, 21.866], [6.929, 9.668, 19.528], [6.454, 7.384, 18.723], [5.479, 0.665, 22.066], [0.206, 2.377, 18.619], [5.278, 9.164, 18.449], [2.278, 9.258, 13.662], [7.938, 9.39, 11.958], [3.992, 5.328, 15.76], [8.832, 3.419, 14.506], [1.687, 7.816, 12.795], [1.244, 6.316, 16.492], [9.96, 1.077, 13.575], [4.539, 1.162, 14.263], [9.556, 5.368, 13.718], [7.838, 3.976, 16.269], [0.799, 8.906, 16.686], [0.106, 3.556, 12.76], [2.114, 1.793, 12.863], [3.432, 0.279, 12.633], [6.169, 2.146, 12.874], [0.796, 6.58, 13.818], [7.208, 0.785, 14.456], [4.425, 0.734, 18.286], [8.713, 9.974, 13.739], [9.154, 5.765, 15.819], [10.149, 7.379, 16.256], [5.136, 5.929, 17.845]]}, "structure_after_r2SCAN": {"cell_angstrom": [10.5, 10.5, 29.0], "elements": "O O O O O Si Si O Si Si Si O Si Si O O O Si O Si Si O O Si Si Si O O O O O Si O O O O O O O O Si O O O Si O O O O O O O O Si O O O Si Si O Si Si Si O Si O Si O O O O O Hf O O O Hf O Hf O O O O O O O Hf O O O Hf Hf O O O O Hf O O O O O O Hf Hf O Hf O Hf O O Hf O O Hf Hf O O Hf O Hf O Hf O Hf O Hf O O Hf O Hf O O Hf O O O O O O O Hf Hf O O O O Nb O O O Lu Lu O O O Lu Lu O O O Lu O Nb Lu", "tags": "1010110000001111001011010011000100110011101000010101110010110100101101102112222212121122122122212121111111122221112221122112111222121212212112111111111111111111111111", "positions_angstrom": [[9.327, 7.383, 9.951], [6.463, 9.793, 5.103], [8.497, 6.099, 12.153], [7.145, 3.904, 5.484], [6.458, 5.557, 16.127], [9.322, 0.805, 8.858], [5.062, 9.721, 5.941], [4.737, 3.018, 6.027], [2.286, 0.317, 6.021], [1.471, 7.931, 7.29], [6.609, 5.971, 8.376], [3.157, 4.156, 7.757], [3.697, 4.36, 11.355], [8.528, 6.097, 10.556], [1.169, 8.111, 8.887], [1.691, 3.463, 14.907], [5.326, 6.929, 8.002], [5.747, 4.28, 6.219], [4.961, 5.345, 11.57], [3.699, 2.698, 7.217], [10.474, 8.511, 9.911], [4.404, 2.881, 11.027], [3.79, 0.089, 5.385], [1.748, 3.16, 13.3], [8.681, 3.822, 6.052], [6.807, 9.943, 8.37], [9.903, 9.992, 9.616], [5.626, 8.072, 11.844], [4.597, 8.189, 5.831], [6.177, 4.528, 7.77], [0.676, 4.201, 8.396], [3.706, 1.802, 9.862], [8.748, 3.639, 7.672], [8.982, 10.395, 5.164], [2.792, 4.275, 12.698], [7.013, 6.033, 9.93], [1.889, 9.407, 6.732], [8.011, 6.479, 7.656], [9.767, 2.189, 9.582], [7.688, 0.765, 8.798], [2.138, 4.015, 8.998], [4.516, 2.015, 8.436], [4.174, 9.359, 20.234], [9.978, 0.842, 7.38], [9.97, 1.032, 5.764], [5.452, 10.163, 7.48], [8.366, 7.775, 5.341], [2.253, 2.52, 9.618], [2.732, 6.909, 7.037], [0.657, 8.504, 11.413], [0.962, 0.732, 5.157], [3.292, 7.097, 12.247], [3.523, 0.379, 10.488], [4.899, 6.766, 12.355], [9.45, 2.54, 5.405], [2.49, 1.681, 6.894], [5.737, 0.202, 11.944], [7.912, 9.303, 5.682], [6.493, 9.38, 11.359], [6.458, 9.2, 9.738], [9.066, 6.73, 6.396], [5.445, 5.221, 14.884], [4.341, 6.862, 6.692], [4.889, 5.607, 5.787], [9.426, 2.449, 13.266], [9.337, 5.275, 5.714], [9.721, 3.682, 8.951], [5.361, 6.487, 13.872], [0.046, 7.358, 6.726], [2.717, 4.956, 10.192], [9.271, 4.734, 10.07], [7.828, 9.237, 7.316], [9.645, 9.341, 22.367], [9.451, 8.312, 14.898], [3.878, 4.025, 18.09], [0.258, 0.592, 22.088], [6.977, 7.591, 23.458], [5.825, 2.341, 23.898], [4.386, 2.339, 22.378], [3.017, 9.333, 23.84], [9.459, 9.344, 20.212], [0.573, 5.842, 23.903], [9.108, 3.53, 18.021], [5.826, 5.845, 23.898], [6.51, 4.384, 18.689], [5.797, 9.487, 16.582], [6.977, 4.092, 23.463], [3.016, 5.836, 23.851], [3.902, 7.635, 18.147], [0.259, 4.09, 22.091], [9.642, 2.342, 22.37], [2.809, 7.432, 19.826], [2.98, 0.59, 21.892], [5.506, 4.089, 22.082], [3.017, 2.332, 23.856], [9.423, 0.636, 18.212], [9.644, 5.842, 22.366], [4.128, 2.39, 20.248], [0.574, 2.339, 23.907], [8.193, 2.448, 12.25], [6.93, 2.136, 19.76], [1.509, 0.727, 18.206], [4.143, 5.782, 20.217], [5.35, 2.588, 18.596], [5.782, 0.729, 15.681], [1.702, 9.181, 19.712], [0.272, 9.551, 18.366], [5.507, 7.588, 22.072], [4.388, 5.838, 22.377], [2.983, 7.577, 21.892], [8.264, 2.345, 23.835], [8.208, 7.688, 19.635], [6.3, 2.303, 16.824], [1.605, 5.891, 19.739], [1.725, 7.587, 23.477], [1.724, 4.086, 23.483], [8.233, 4.091, 21.878], [1.397, 3.769, 18.005], [2.294, 4.554, 16.386], [8.233, 0.596, 21.878], [6.974, 0.592, 23.461], [9.4, 7.849, 17.992], [2.903, 0.601, 19.729], [8.264, 9.342, 23.828], [2.638, 4.177, 19.786], [9.464, 2.36, 20.274], [8.197, 0.589, 19.819], [2.981, 4.079, 21.899], [0.574, 9.339, 23.905], [4.39, 9.338, 22.369], [5.961, 3.856, 14.217], [1.726, 0.587, 23.479], [8.897, 5.84, 20.12], [0.261, 7.592, 22.083], [8.149, 3.987, 19.713], [5.826, 9.341, 23.891], [8.265, 5.845, 23.83], [1.618, 2.36, 20.126], [8.235, 7.589, 21.876], [6.98, 9.606, 19.499], [6.503, 7.323, 18.72], [5.504, 0.591, 22.076], [0.25, 2.295, 18.624], [5.32, 9.098, 18.435], [2.294, 9.256, 13.678], [7.972, 9.324, 11.949], [4.047, 5.238, 15.74], [8.936, 3.366, 14.557], [1.686, 7.817, 12.824], [1.301, 6.178, 16.493], [10.042, 1.036, 13.632], [4.599, 1.172, 14.229], [9.583, 5.333, 13.696], [7.879, 3.947, 16.268], [0.917, 8.787, 16.734], [0.185, 3.521, 12.794], [2.174, 1.74, 12.809], [3.509, 0.228, 12.611], [6.232, 2.145, 12.83], [0.773, 6.61, 13.888], [7.262, 0.746, 14.464], [4.45, 0.672, 18.33], [8.763, 9.937, 13.723], [9.181, 5.731, 15.816], [10.237, 7.308, 16.229], [5.174, 5.864, 17.863]]}, "run_times": ["melt and quench of 2 cells with the learned potential PET-MAD, 64 runs (166 atoms): 3,004 to 6,030 s each on 4 vCPUs (AMD EPYC).", "r²SCAN relaxation, 127 runs (166 atoms): 113 to 1,209 s each on 16 vCPUs (AMD EPYC, Intel Xeon).", "HSE06 single point, 4 runs (166 atoms): 428 to 587 s each on 16 vCPUs (AMD EPYC)."]}